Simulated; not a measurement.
{"formula": "MnHfSe4", "space_group": "P2/m", "property": "lattice thermal conductivity", "of": {"temperature_K": 300}, "method": {"name": "the phonons' Boltzmann equation with three-phonon, four-phonon and isotope scattering but none by electrons or spins, and wave-like tunnelling between branches, on forces from r²SCAN+rVV10", "program": "The DFT code, phono3py 4.13 and FourPhonon 1.3, with our own scripts for the force constants", "known_error": "In our test of r²SCAN+rVV10 near 300 K on 14 crystals of layers or chains, and none of molecules, it was typically a factor of 1.4 from the measured value, and mostly too high. None of those was a metal or a magnet, or held hydrogen."}, "notes": ["The crystal is taken as perfectly ordered, and any mixing of its elements on one kind of site, as in a solid solution, would usually lower the conductivity, and greatly if their masses differ widely.", "The conductivity is a mean over directions, for the perfect lattice as it is at 0 K, whether or not that survives to this temperature.", "The force constants were fitted to the forces in 118 randomly displaced supercells, without the long-range forces of Born charges, which need a gap.", "Across weak bonds the value is the least sure: in three layered crystals, other random supercells moved it by 11 to 24%, and the ratio of the best direction to the worst by up to 37%.", "The forces are those of the antiferromagnetic state that was calculated, at 0 K. Heat that the spins carry is left out, and so is their scattering of phonons. That scattering would lower the lattice's part, above all where the spins are disordered.", "The strongest bonds set the cubic forces' share, which says little of a loosely held atom.", "The carriers' medians are weighted by the heat that each mode carries, and that of the free path needn't be the product of the other two. These medians follow whichever modes still carry the heat, so more scattering can raise them.", "The carriers' speed along a direction is only its part that way, and the figures that name no direction are of the mean.", "Branches are counted from the lowest at each wavevector.", "The phonons' mesh has 2,057 wavevectors, and a listed mode's share of the heat is that of all its equivalent wavevectors together. The modes nearest Γ also stand for the longer waves that the mesh misses, so their shares, and those of the lowest frequencies, depend on the mesh.", "Tunnelling between branches is in the conductivity, and is left out of the shares of the heat and of the medians.", "The grains' walls are taken to scatter every phonon. The values by axis within one grain include tunnelling.", "An element's sites are numbered in the order in which the structure lists them.", "The heat capacity and the diffusivity too are the vibrations' alone.", "The supercells' electrons are smeared by 0.2 eV, which weakens any anomaly that comes from the Fermi surface.", "Wavevectors q are in the reciprocal axes of the conventional cell.", "The values leave out spin–orbit coupling.", "The remaining notes are on the crystal's structure and ground state.", "r²SCAN+rVV10 can give a metal moments that are too large, or that the real one lacks, and can choose the wrong order."], "caution": "The crystal's structure or ground state is in some doubt; see the notes after the results.", "structure": {"cell": {"a": 6.256, "b": 3.669, "c": 6.072, "beta": 90.54}, "sites": [["Mn", "1a", 0, 0, 0], ["Hf", "1e", 0.5, 0.5, 0], ["Se", "2m", 0.3185, 0, 0.7443], ["Se", "2n", 0.1489, 0.5, 0.2397]], "relaxed_in": "r²SCAN+rVV10", "starting_structure": "a calculated one from the Alexandria database"}, "values": {"conductivity_W_per_m_K": 5.2, "conductivity_by_axis_W_per_m_K": {"a": 5.2, "b": 9.0, "c": 1.2}, "isotopically_pure_conductivity_W_per_m_K": 5.2, "conductivity_in_100_nm_grains_W_per_m_K": 3.2, "conductivity_by_axis_within_one_100_nm_grain_W_per_m_K": {"a": 3.0, "b": 5.9, "c": 0.59}, "frequency_below_which_heat_is_carried_in_100_nm_grains_cm-1": {"50%": 47, "90%": 118}, "percent_of_heat_by_the_lowest_three_branches_in_100_nm_grains": 76, "lattice_thermal_diffusivity_mm2_per_s": 3.0, "isochoric_heat_capacity_MJ_per_m3_K": 1.7, "heat_carriers": {"median_free_path_nm": 57, "median_speed_km_per_s": 2.0, "median_lifetime_ps": 24, "percent_of_heat_capacity_that_carries_half_the_heat": 1.4}, "heat_carriers_along_the_best_direction": {"median_speed_km_per_s": 1.8, "median_lifetime_ps": 17, "percent_of_heat_capacity_that_carries_half_the_heat": 1.2}, "heat_carriers_along_the_worst_direction": {"median_speed_km_per_s": 1.2, "median_lifetime_ps": 65, "percent_of_heat_capacity_that_carries_half_the_heat": 0.12}, "frequency_below_which_heat_is_carried_cm-1": {"50%": 39, "90%": 94}, "percent_of_heat_by_frequency_cm-1": {"0 to 20": 18, "20 to 40": 34, "40 to 60": 23, "60 to 80": 11, "80 to 100": 5, "100 to 120": 3, "120 to 140": 1, "140 to 160": 2, "over 160": 4}, "percent_of_heat_by_branch": {"1": 20, "2": 23, "3": 42, "4": 4, "5": 3, "6": 2, "7 to 18": 6}, "modes_that_carry_the_most_heat": [{"branch": 3, "at": "q = (1/11, 0, 0)", "equivalent_wavevectors": 2, "frequency_cm-1": 19, "speed_km_per_s": 3.9, "lifetime_ps": 120, "percent_of_heat": 1.9}, {"branch": 3, "at": "q = (0, 1/17, 1/11)", "equivalent_wavevectors": 4, "frequency_cm-1": 24, "speed_km_per_s": 3.9, "lifetime_ps": 61, "percent_of_heat": 1.8}, {"branch": 3, "at": "q = (1/11, 0, 1/11)", "equivalent_wavevectors": 2, "frequency_cm-1": 20, "speed_km_per_s": 3.5, "lifetime_ps": 150, "percent_of_heat": 1.8}, {"branch": 3, "at": "q = (1/11, 1/17, 0)", "equivalent_wavevectors": 4, "frequency_cm-1": 28, "speed_km_per_s": 3.8, "lifetime_ps": 57, "percent_of_heat": 1.6}, {"branch": 3, "at": "q = (0, 1/17, 0)", "equivalent_wavevectors": 2, "frequency_cm-1": 23, "speed_km_per_s": 4.1, "lifetime_ps": 70, "percent_of_heat": 1.4}, {"branch": 3, "at": "q = (1/11, 1/17, −1/11)", "equivalent_wavevectors": 4, "frequency_cm-1": 28, "speed_km_per_s": 3.6, "lifetime_ps": 64, "percent_of_heat": 1.4}, {"branch": 3, "at": "q = (1/11, 1/17, 1/11)", "equivalent_wavevectors": 4, "frequency_cm-1": 30, "speed_km_per_s": 3.6, "lifetime_ps": 45, "percent_of_heat": 1.0}, {"branch": 3, "at": "q = (0, 0, 1/11)", "equivalent_wavevectors": 2, "frequency_cm-1": 11, "speed_km_per_s": 2.2, "lifetime_ps": 190, "percent_of_heat": 1.0}], "heat_capacity_weighted_anharmonic_linewidth_percent_of_frequency": 1.8, "cubic_forces_at_classical_thermal_displacements_percent_of_harmonic": 19, "four_phonon_percent_of_heat_carrying_phonons_scattering": 6, "tunnelling_percent_of_conductivity": 2}, "ground_state": {"method": "r²SCAN+rVV10", "program": "dft", "energy_above_hull_meV_per_atom": 55, "magnetic_order": "antiferromagnetic", "kind_of_order_is_decided_in_this_method": false}, "notes_on_the_results": {"notes": ["In r²SCAN+rVV10 the crystal has no gap, or one of under 0.1 eV. Heat that electrons carry, which is most of a good metal's, is left out, and so is their scattering of phonons. In our test, InAs, InSb and black phosphorus, whose calculated gaps are under 0.1 eV, came within 13% of their measured conductivities. Cu, TiC and θ-TaN came within 15% of the lattice's part in published calculations that have that scattering, but W was 4 times as high. Al was about 2 to 3.5 times as high as published even without it. TiN, HfN, TaC and NbC, which were checked for their high values, were 4 to 9 times as high as published lattice parts.", "The conductivity would be 8% higher without four-phonon scattering, and 6% lower in the relaxation-time approximation.", "Our own correction for the longest sound waves, which phono3py's mesh samples poorly, gives 8% of the conductivity.", "By the fitted force constants, the lowest optical mode at Γ is 72 cm⁻¹, moving the atoms mostly along b, with 52% of its kinetic energy on Hf, 37% on Se (37% on Se2) and 11% on Mn; and the lowest mode of the waves that double the cell, at q = (0, 0, 1/2), is 20 cm⁻¹, moving the atoms mostly along a, with 56% of its kinetic energy on Se (29% on Se2 and 28% on Se1), 34% on Hf and 10% on Mn. Under 40 cm⁻¹ the fit can be off by tens of cm⁻¹, and can hide a weak instability. A mode can be low because its atoms are heavy, so these shares needn't show which atom is held most loosely.", "A separate calculation of its harmonic spectrum, by frozen waves, found no imaginary mode at its own wavevectors.", "The remaining notes are on the crystal's structure and ground state.", "The magnetic order is undecided, since the lowest states are too close to rank with confidence.", "The ground state's bands, in r²SCAN+rVV10, touch or overlap only slightly, and that functional can close a real gap.", "Spin–orbit coupling takes the ground state's density of states at the Fermi level from 0.04 to 0.16 per eV per atom."]}, "run_times": {"this_property": ["Drawing of randomly displaced supercells: 1 s on 4 vCPUs (AMD EPYC).", "r²SCAN+rVV10 single point, 122 runs (spin-polarised): from 46 s (36 atoms, 28 k-points) to 2.9 min (60 atoms, 36 k-points) on 16 vCPUs (AMD EPYC), summing to 2.8 h.", "phono3py and FourPhonon, phonon Boltzmann transport with three-phonon scattering and randomly sampled four-phonon processes, after a fit of force constants to given forces (6 atoms, 2,057 three-phonon q-points): 4.7 min on 16 vCPUs (AMD EPYC).", "Together these used 46 vCPU-hours."]}}